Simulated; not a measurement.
{"formula": "Y5Co2Te", "space_group": "I4/mcm", "property": "magnetic ground state among collinear orders", "method": {"name": "r²SCAN", "program": "dft", "known_error": "On metals of V to Ni other than oxides and halides in our tests, it told rightly whether a magnet has a net moment or is an antiferromagnet in 82 of 96, made strong magnets' net moments 14% too large on average, and gave moments to 13 of 22 that have no magnetic order. Its competing phases and elements may have used any of our builds. Put on one zero, their energies agreed within 0.13 meV per atom in nine of ten, but about one magnetic run in fifty ended in another state."}, "notes": ["The moments are spins alone, and a site's is that within a sphere whose radius is about 0.4 of its atom's shortest bond.", "A label such as Y2 counts that element's sites, in the structure's order.", "The values with spin–orbit coupling rest on a further run, with no atom moved and the spins started along c. All the others leave it out.", "Plain r²SCAN's moments in the antiferromagnetic metals that we tested were about right where the measured ones are large, but 1 to 2 μB too high where those are about 2 μB or less. Plain r²SCAN also gives moments, small or large, to many metals that have no magnetic order."], "caution": "Some of these results are doubtful; see the notes after them.", "structure": {"cell": {"a": 7.725, "c": 13.258}, "sites": [["Y", "4c", 0, 0, 0], ["Y", "16l", 0.1527, 0.6527, 0.1354], ["Co", "8h", 0.3619, 0.8619, 0], ["Te", "4a", 0, 0, 0.25]], "relaxed_in": "r²SCAN", "starting_structure": "a calculated one from the Alexandria database"}, "values": {"magnetic_order": "antiferromagnetic", "kind_of_order_is_decided_in_this_method": true, "net_moment_μB_per_formula_unit": 0.0, "site_moments_μB": {"Y2": [0.17, -0.17, 0.09, -0.09], "Co": [1.31, -1.31, 1.25, -1.25]}, "with_spin_orbit": {"sizes_of_spin_moments_μB": {"Y": {"from": 0.0, "to": 0.17}, "Co": 1.27}}, "without_it_on_the_same_k_points": {"sizes_of_spin_moments_μB": {"Y": {"from": 0.0, "to": 0.17}, "Co": 1.27}}, "list_of_orders": [{"order": "parallel spins on Co", "energy_meV_per_magnetic_atom": 0}, {"order": "the ground state's order (spins opposed in none of the Co–Co pairs at 2.98 Å, half at 4.19 Å, 3/4 at 7.06 Å and half at 7.16 Å)", "energy_meV_per_magnetic_atom": 1.7}, {"order": "spins opposed in none of the Co–Co pairs at 2.98 Å, none at 4.19 Å, half at 7.06 Å and all at 7.16 Å", "energy_meV_per_magnetic_atom": 9.7}, {"order": "spins opposed in none of the Co–Co pairs at 2.98 Å, half at 4.19 Å, 1/4 at 7.06 Å and half at 7.16 Å", "energy_meV_per_magnetic_atom": 12.1}, {"order": "spins opposed in all of the Co–Co pairs at 2.98 Å, half at 4.19 Å, half at 7.06 Å and none at 7.16 Å", "energy_meV_per_magnetic_atom": 12.4}]}, "ground_state": {"method": "r²SCAN", "program": "dft", "energy_above_hull_meV_per_atom": 55}, "notes_on_the_results": {"notes": ["By their coarse meshes of k-points, the list's energies can be several meV off.", "Spins are parallel out to 3.02 Å, and opposed in half of the Co–Co pairs at 4.23 Å and in all at 5.98 Å. The spins form alternating (110) layers, 1.5 to 2.4 Å apart. The pairs that Te bridges at over 140° are Y–Te–Y at 6.25 Å (142°), all parallel.", "This is the lowest state found from 11 collinear starts. The list's distances and energies, per Co, are from rougher runs with fewer k-points, on the structure relaxed from parallel spins. With the two compared states relaxed and with the full k-points, this state lies 4.5 meV per Co below the state whose large Co spins are parallel. The list leaves out further states, from +21 up.", "In its magnetic order, a distortion shifts atoms by up to 0.01 Å, which is averaged out in the structure that is given."]}}